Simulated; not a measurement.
{"formula": "Sr2RhPdIn4", "space_group": "Amm2", "property": "optical response and colour of a metal", "method": {"name": "r²SCAN", "program": "dft", "known_error": "In our tests on 21 metals, its reflectance near 633 nm missed the measured one by 4 percentage points in the median, but by 19 to 28 in copper, TiN and AuAl₂, and in an earlier test by 38 in VN."}, "notes": ["The spectrum is that of independent particles, without local fields or spin–orbit coupling. The free electrons' damping isn't calculated, but taken as 0.1 eV. The transitions between bands are smeared by 0.1 eV, and their lifetimes, which would smooth peaks and dips, are left out.", "A reflectance is a flat surface's at normal incidence, and the colour is that of its mirror reflection in daylight. They and ε are means over polarisations. The film is free-standing and has that mean ε, and the sunlight is AM1.5G. The sphere is far smaller than the wavelength, and a value for a range is a mean over photon energy. The dip is the lowest clear local minimum from 390 to 750 nm, and its place is only rough.", "The lowest plasmon is taken as the first energy at which ε₁ rises through zero with an ε₂ under 2, or under 5 if that zero is sharp. The strongest peak of energy loss can lie far higher. Over 8 eV ε₁ often grazes zero, so the plasmon can be many eV wide, and another zero could have counted. Its energy hasn't been tested against measurement."], "values": {"unscreened_plasma_energy_of_free_electrons_eV": 4.29, "least_unscreened_plasma_energy_over_polarisations_eV": 3.73, "polarisation_of_plasmon_and_onset": "along a", "lowest_plasmon_eV": 11.27, "interband_onset_eV": null, "reflectance_percent": {"450 nm": 47, "550 nm": 47, "633 nm": 52, "650 nm": 54}, "permittivity_at_633_nm": {"ε1": -1.6, "ε2": 13}, "dip_in_reflectance": {"wavelength_nm": 550, "reflectance_percent": 47}, "interband_ε2": {"0.5 eV": 48, "0.75 eV": 33, "1 eV": 28, "1.25 eV": 24, "1.5 eV": 17, "2 eV": 13, "3 eV": 11, "5 eV": 4.3}, "plasmonic_quality_−ε1/ε2_at_633_nm": 0.12, "colour_CIELAB": {"L*": 75, "a*": 2, "b*": 1, "C*": 2}, "sunlight_absorbed_by_an_opaque_piece_percent": 41, "daylight_through_a_10_nm_film_percent": 32, "width_of_hyperbolic_range_eV": 0.0, "absorption_of_a_small_sphere_in_water_um2_per_um3": {"400 to 700 nm": 21, "700 to 1350 nm": 6.4}, "mean_interband_ε2_from_800_to_2500_nm": 29}, "structure": {"cell": {"a": 7.934, "b": 4.508, "c": 10.916}, "sites": [["Sr", "2a", 0, 0, 0], ["Sr", "2b", 0.5, 0, 0.1163], ["Rh", "2a", 0, 0, 0.2751], ["Pd", "2b", 0.5, 0, 0.8384], ["In", "4c", 0.1919, 0, 0.7145], ["In", "4c", 0.302, 0, 0.401]], "relaxed_in": "r²SCAN", "starting_structure": "a calculated one from the Open Quantum Materials Database"}, "ground_state": {"method": "r²SCAN", "program": "dft", "energy_above_hull_meV_per_atom": 0, "magnetic_order": "none"}, "notes_on_the_results": {"notes": ["The free electrons' plasma energy is 4.29 eV (4.6 along a, 4.5 along b and 3.7 along c). The plasmon is given for light polarised along a, where the crystal conducts best. That polarisation's ε₁ first rises through zero at 2.21 eV, but with an ε₂ of 8.6 that is too damped to count as a plasmon. The lowest zero that is sharp, or has little loss, is the plasmon at 11.27 eV.", "For light polarised along a, the ε₂ of the transitions between bands is already over 1 at 0.3 eV, the lowest energy that is looked at, so no onset is given. A clear window, in which it stays under 1 just above the plasmon, is looked for only where the plasmon lies under 5 eV.", "At 633 nm, by axis, ε is −4.0 + 8.1i along a, −3.8 + 11i along b and 3.1 + 19i along c.", "The absorption of a small sphere of it in water has no strong, clear peak between 0.5 and 5 eV, but rises to 108 μm² per μm³ by 5 eV. The sphere's plasmon needs ε₁ near −3.5 and a small ε₂.", "From 2.22 eV to 3.29 eV, ε₁ is negative for one polarisation and positive for another, and that is the widest of several such stretches. But to count as hyperbolic it has to be larger in size than ε₂ in both, and no such range is 0.05 eV wide. Within that stretch it comes nearest at 2.80 eV, where ε is 2.2 + 11i along a, −1.3 + 10i along b and −4.9 + 13i along c."]}, "run_times": {"this_property": ["r²SCAN single point with independent-particle optics (8 atoms, 288 k-points, 75 empty bands, k·p interpolation between the k-points): 45 min on 4 vCPUs (AMD EPYC)."]}}